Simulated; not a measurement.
{"formula": "La2Rh3GeSi4", "space_group": "P-4m2", "property": "electric field gradients and quadrupole couplings", "method": {"name": "r²SCAN", "program": "dft", "known_error": "In our tests on 74 crystals, 83 quadrupole couplings of various elements lay typically 10% from the measured ones, and within 25% four times in five, though small ones can be far off."}, "notes": ["The gradients are for atoms at rest. Vzz is the tensor's principal value of largest size. A coupling is the size of eQVzz/h, for the isotope's tabulated quadrupole moment Q (Stone, IAEA, INDC(NDS)-0833, 2021). A site's number counts its element's sites in the structure's order."], "caution": "Some of these results are doubtful; see the notes after them.", "structure": {"cell": {"a": 4.266, "c": 9.867}, "sites": [["La", "2g", 0, 0.5, 0.2553], ["Rh", "1a", 0, 0, 0], ["Rh", "2g", 0, 0.5, 0.6193], ["Ge", "1b", 0.5, 0.5, 0], ["Si", "1c", 0.5, 0.5, 0.5], ["Si", "1d", 0, 0, 0.5], ["Si", "2g", 0, 0.5, 0.8611]], "relaxed_in": "r²SCAN", "starting_structure": "a calculated one from the Alexandria database"}, "values": {"sites": {"La": {"Vzz_1e21_V_per_m2": -5.65, "asymmetry": 0.83, "Vzz_axis": "at right angles to c", "isotope": "139La", "quadrupole_coupling_size_MHz": 28.2, "highest_NQR_line_MHz": 5.59}, "Rh1": {"Vzz_1e21_V_per_m2": -4.82, "asymmetry": 0.0}, "Rh2": {"Vzz_1e21_V_per_m2": -1.96, "asymmetry": 0.69}, "Ge": {"Vzz_1e21_V_per_m2": -13.0, "asymmetry": 0.0, "isotope": "73Ge", "quadrupole_coupling_size_MHz": 61.6, "highest_NQR_line_MHz": 10.3}, "Si1": {"Vzz_1e21_V_per_m2": -2.57, "asymmetry": 0.0}, "Si2": {"Vzz_1e21_V_per_m2": -2.33, "asymmetry": 0.0}, "Si3": {"Vzz_1e21_V_per_m2": 3.59, "asymmetry": 0.35}}}, "ground_state": {"method": "r²SCAN", "program": "dft", "energy_above_hull_meV_per_atom": 87, "magnetic_order": "none"}, "notes_on_the_results": {"notes": ["At Rh1, Rh2, Ge, Si1, Si2 and Si3, a coarser mesh of k-points may change the gradient by up to a quarter, or by 0.04 × 10²¹ V/m² where it is small.", "Where the asymmetry is near 1, Vzz's sign and axis say little."]}, "run_times": {"this_property": ["r²SCAN single point with electric field gradients (10 atoms, 2,250 k-points): 24 s on 16 vCPUs (AMD EPYC).", "r²SCAN single point with electric field gradients (10 atoms, 1,024 k-points): 41 s on 4 vCPUs (AMD EPYC).", "Together these used 9.1 vCPU-minutes."]}}